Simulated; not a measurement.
{"film": "amorphous In–Zn oxide (In:Zn = 1:3)", "defect": "one H in an oxygen vacancy", "method": "Plane-wave PAW DFT in VASP 6.6.1, with the potentials In_d, Ga_d_GW, Zn, O and H, at 450 eV, in a periodic amorphous cell of about 72 metal atoms, made self-consistent at the one k-point (¼, ¼, ¼). Each run begins with a rough one in PBEsol, which in a charged cell gives a BRMIX warning, as it starts from neutral atoms. Every run is a single point at a structure that r²SCAN relaxed in our DFT code, in a cell that a learned potential had quenched. A defect's structure is a minimum from a search about one site. It needn't be the lowest there, nor its charge the stable one. The cell has one defect for about 100 O, and a uniform background cancels any charge. Its O are matched to the perfect film's by the least movement, which also names any vacant site, and a distance from the defect is from the nearest of that site and its H. r²SCAN and LAK are meta-GGAs, and HSE06 is a screened hybrid. A quadrupole coupling, as NMR sees it, is C_Q = eQV_zz/h, where V_zz is the largest principal value in size of the electric field gradient at the nucleus, with the atoms at rest and no spin. η is that tensor's asymmetry, from 0 to 1, and near 1 the sign of C_Q means little. Q is 2.85783 for ²H, −25.58 for ¹⁷O, 772 for ¹¹⁵In, 107 for ⁷¹Ga and 122 for ⁶⁷Zn, in mb (Pyykkö, Mol. Phys. 116, 1328, 2018), the last good to 8%. The cores are frozen, so their polarisation is left out. The atoms described are any H, any hydroxyl's O, the nearest metal to any H on metal and, where electrons are trapped, the nearby metal or pair of metals whose spheres gain most s electrons in r²SCAN. Beside an H, those must also match the metals that hold the electrons in our DFT code. If that leaves no O or no metal, the most changed one is added, which is that within 4 Å whose 1s level the defect moves most, up or down. In, Ga and Zn count as bonded to O within 2.65, 2.35 and 2.5 Å, and to H within 2.45, 2.2 and 2.25, and H to O within 1.3.", "film's_making": "The film is modelled by 7 cubic, periodic and stoichiometric cells of 153 atoms, with no surface and no hydrogen of their own. A learned potential cooled each from a melt, at 30 K/ps from 1,900 to 700 K, at no pressure. Most compositions were cooled more slowly, but those like this one then tend to crystallise. 3 more of this film's cells were dropped for beginning to crystallise. r²SCAN relaxed the cells to zero pressure, though a cube keeps a shear stress of about 1 GPa, and aged them: it put a vacancy (neutral, and +2) or a proton at each O, or a hydride beside each metal atom, relaxed, undid that and relaxed again, and kept any form that was over 0.04 eV lower with no O–O or metal–metal bond. A wider search can still find lower ones. A sputtered or ALD film isn't made so, and its structure may differ.", "known_errors": "Against PySCF's r²SCAN with all electrons in 11 small molecules, the gradients at In, Ga and Zn were on average 10 to 12% too small with the usual potentials, and 2 to 4% with semicore ones, which free the next s and p shells. With either they were about 4% too small at O, and 3% too large at H. In four cells of amorphous InGaZnO₄, semicore potentials raised In's by 10%, Ga's by 9% and Zn's by 4%. No value here is corrected for that. In five defects' cells with the usual potentials, a cutoff of 600 eV or four k-points moved an element's in r²SCAN by under 1% on average. No larger cell was tried, and no second code has repeated a film.", "lab_check": "Against seven measured couplings of Zn, Ga and O in crystalline oxides and hydroxides, r²SCAN's median miss was 20%, which misses our bar of 15%, LAK's 20% and HSE06's 18%. r²SCAN's were 20 to 26% too small at three Ga, 43% at the one Zn, and up to 17% too large at three O. With semicore potentials, which we tried afterwards, its median miss was 18%. We found none at In or H, or in a film.", "series": "Quadrupole couplings: single H atoms in oxygen vacancies in amorphous In–Zn oxide (In:Zn = 1:3)", "cell": {"name": "cell 4, site 144", "atoms_with_no_defect": "In18 Zn54 O81", "side_Å": 12.36, "film's_density_g/cm³": 6.03}, "charge": "+1", "hydrogen_is": "H on metal", "metals_about_the_vacant_site_in_the_perfect_film": "Zn4", "atoms_within_4_Å_of_the_defect_or_described_below,_by_their_numbers_in_this_cell,_xyz_in_Å": "the vacant site: 0.10 0.26 -0.18; H 152: 0.00 0.00 0.00; Zn 32: -0.94 -0.82 -1.06; Zn 60: 0.79 -1.15 1.05; Zn 25: 1.46 1.07 -1.97; Zn 28: -0.30 1.19 2.20; O 82: 1.73 0.32 1.97; O 108: 2.28 2.04 -0.54; O 92: -0.23 -2.45 -1.66; O 138: -2.22 1.28 1.66; O 88: -2.75 -1.31 -0.52; O 116: -1.81 0.05 -2.67; O 149: 1.93 -2.54 0.33; O 109: -0.19 -2.42 2.20; O 99: 2.17 -0.59 -2.65; Zn 58: -3.32 0.36 0.29; Zn 43: 1.69 -2.32 -1.73; O 150: 0.26 2.04 -3.13; O 119: -2.01 2.96 -0.85; O 126: 0.53 2.92 2.33; Zn 59: -2.71 1.68 -2.14; In 9: 2.53 2.36 1.69; Zn 57: -2.13 3.21 1.21", "about_this_form": ["The film doesn't go back once this defect is undone, so its changes include a lasting rearrangement."], "nuclei": [{"nucleus": "²H of atom 152", "is": "an H on metal", "neighbours_(and_how_many_O_each_metal_has)": "Zn at 1.64 Å (3 O), Zn at 1.75 Å (3 O); nearest O at 2.64 and 2.97 Å", "C_Q_MHz": {"r²SCAN": 0.046, "LAK": 0.048, "HSE06": 0.047}, "η": {"r²SCAN": 0.71, "LAK": 0.7, "HSE06": 0.73}}, {"nucleus": "¹⁷O of atom 82", "is": "the most changed O within 4 Å", "neighbours_(and_how_many_O_each_metal_has)": "Zn at 1.97 Å (3 O), In at 2.10 Å (5 O), In at 2.21 Å (6 O), Zn at 2.23 Å (4 O)", "from_the_defect_Å": 2.64, "in_the_perfect_film": "Zn at 1.94 Å (4 O), In at 2.03 Å (5 O), In at 2.14 Å (6 O)", "moved_from_there_Å": 0.72, "in_the_perfect_film_in_r²SCAN": {"C_Q_MHz": 3.58, "η": 0.21}, "C_Q_MHz": {"r²SCAN": 4.2, "LAK": 3.88, "HSE06": 4.43}, "η": {"r²SCAN": 0.8, "LAK": 0.82, "HSE06": 0.78}}, {"nucleus": "⁶⁷Zn of atom 32", "is": "the nearest metal to an H on metal", "neighbours": "O at 1.87, 1.95 and 2.02 Å; H at 1.64 Å; nearest metal Zn at 2.75 Å", "from_the_defect_Å": 1.64, "in_the_perfect_film": "O at 1.89, 1.90, 1.94 and 2.05 Å; nearest metal In at 2.93 Å", "moved_from_there_Å": 0.16, "in_the_perfect_film_in_r²SCAN": {"C_Q_MHz": 23.7, "η": 0.31}, "C_Q_MHz": {"r²SCAN": 17.0, "LAK": 17.4, "HSE06": 17.9}, "η": {"r²SCAN": 0.5, "LAK": 0.46, "HSE06": 0.46}}], "other_atoms_within_4_Å": {"columns": "the atom (and its neighbours), its distance from the defect in Å, C_Q in MHz in the perfect film in r²SCAN, the same here in r²SCAN, LAK and HSE06, and η here in r²SCAN", "rows": ["Zn 60 (3 O and 1 H, was 4 O) 1.75 16.2 13.3 -13.5 -13.8 0.99", "Zn 25 (3 O, was 4 O) 2.39 12.0 49.8 51.0 50.5 0.09", "Zn 28 (4 O) 2.52 16.1 25.0 25.6 25.3 0.48", "O 108 (In2Zn2) 2.84 -1.59 -2.87 -2.67 -2.96 0.25", "O 92 (Zn3) 2.97 2.16 -2.96 -2.76 -3.09 0.84", "O 138 (Zn4) 3.06 2.69 -2.15 -2.00 -2.20 0.73", "O 88 (InZn3) 3.09 -1.41 -2.36 -2.27 -2.38 0.44", "O 116 (InZn3) 3.14 -1.83 -1.06 -0.98 -1.14 0.80", "O 149 (In2Zn2) 3.21 2.13 1.97 1.80 2.12 0.62", "O 109 (In2Zn2) 3.28 3.39 3.08 2.81 3.32 0.79", "O 99 (InZn3) 3.33 2.42 2.65 2.51 2.77 0.29", "Zn 58 (4 O) 3.35 -17.9 18.8 19.2 19.2 0.80", "Zn 43 (4 O) 3.35 -12.5 12.2 12.3 12.5 0.44", "O 150 (Zn4) 3.45 2.29 -2.03 -1.94 -2.10 0.73", "O 119 (Zn4) 3.49 1.49 -2.71 -2.53 -2.81 0.98", "O 126 (In2Zn2) 3.69 -2.25 1.99 1.89 2.07 0.29", "Zn 59 (4 O) 3.71 22.4 20.6 20.9 21.0 0.92", "In 9 (6 O) 3.72 -147 -129 -127 -135 0.73", "Zn 57 (4 O) 3.95 27.7 -23.6 -23.9 -24.6 0.08"]}, "run_times": ["r²SCAN ground state, with core levels and field gradients, in VASP, 2 runs (153 atoms): 417 to 556 s each on 16 vCPUs (AMD EPYC).", "LAK ground state, with core levels and field gradients, in VASP (153 atoms): 490 s on 16 vCPUs (Intel Xeon).", "HSE06 ground state, with core levels and field gradients, in VASP (153 atoms): 1,750 s on 16 vCPUs (Intel Xeon)."]}